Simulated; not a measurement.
{"formula": "BaTaO2N", "space_group": "P4/mmm", "property": "Seebeck coefficient against doping and temperature", "of": {"carriers": "holes"}, "method": {"name": "Boltzmann equation at a constant relaxation time, on HSE06's bands with spin–orbit coupling, as our own script fitted them to its levels and r²SCAN's", "program": "The DFT code and BoltzTraP2 26.3.1", "known_error": "In our tests on 16 doped crystals with gaps under 1 eV in r²SCAN, it missed 66 measured coefficients by 20 μV/K in the median, and nine in ten by under 70."}, "notes": ["BoltzTraP2 interpolated the bands from 268 k-points that symmetry leaves distinct, and misses further points near the edges by about 1 meV.", "Each mass is that of one parabolic band with as many holes and the same conductivity or Seebeck coefficient.", "The values without an axis are for grains of all orientations side by side.", "While one sign of carrier conducts, the coefficient depends on how the relaxation time changes with energy, and not on its length. The second set of values has scattering in proportion to the density of states, which in doped crystals missed measurements by more, nearly always falling short, and sometimes had the wrong sign.", "Doping only moves the Fermi level in the static crystal's bands, which is crude at 10²¹ per cm³. Phonon drag and polarons are left out, and whether the crystal can be so doped or so heated isn't calculated."], "structure": {"cell": {"a": 4.101, "c": 4.104}, "sites": [["Ba", "1a", 0, 0, 0], ["Ta", "1d", 0.5, 0.5, 0.5], ["O", "2e", 0, 0.5, 0.5], ["N", "1c", 0.5, 0.5, 0]], "relaxed_in": "r²SCAN", "starting_structure": "a calculated one from the Materials Project"}, "values": {"net_doping_per_cm3": [1e+18, 1e+19, 1e+20, 1e+21], "seebeck_coefficient_microvolt_per_K": {"300 K": [451, 264, 133, 88], "600 K": [638, 443, 271, 158], "900 K": [755, 558, 368, 208]}, "seebeck_coefficient_with_scattering_by_density_of_states_microvolt_per_K": {"300 K": [357, 171, 35, -4], "600 K": [484, 289, 114, 19], "900 K": [580, 384, 196, 61]}, "seebeck_coefficient_by_axis_microvolt_per_K": {"a": {"300 K": [454, 269, 151, 110], "600 K": [679, 484, 313, 188], "900 K": [796, 599, 407, 236]}, "c": {"300 K": [451, 263, 128, 78], "600 K": [624, 428, 255, 142], "900 K": [736, 539, 349, 192]}}, "conductivity_over_relaxation_time_1e18_per_ohm_m_s": {"300 K": [0.072, 0.71, 6.2, 43], "600 K": [0.055, 0.54, 5.1, 40], "900 K": [0.042, 0.42, 4.1, 36]}, "conductivity_over_relaxation_time_by_axis_1e18_per_ohm_m_s": {"a": {"300 K": [0.024, 0.23, 2.1, 20], "600 K": [0.021, 0.21, 2.1, 20], "900 K": [0.02, 0.2, 2.0, 20]}, "c": {"300 K": [0.17, 1.7, 15, 90], "600 K": [0.12, 1.2, 11, 79], "900 K": [0.087, 0.87, 8.4, 69]}}, "undoped_seebeck_coefficient_microvolt_per_K": {"900 K": -173}, "undoped_seebeck_coefficient_with_scattering_by_density_of_states_microvolt_per_K": {"900 K": -500}, "undoped_seebeck_coefficient_by_axis_microvolt_per_K": {"a": {"900 K": -486}, "c": {"900 K": 158}}, "undoped_conductivity_over_relaxation_time_1e18_per_ohm_m_s": {"900 K": 0.0013}, "undoped_conductivity_over_relaxation_time_by_axis_1e18_per_ohm_m_s": {"a": {"900 K": 0.001}, "c": {"900 K": 0.0019}}, "undoped_carriers_of_each_sign_per_cm3": {"900 K": 1.2e+16}, "fermi_level_below_the_valence_band_top_eV": {"300 K": [-0.06, 0.0, 0.09, 0.24], "600 K": [-0.21, -0.09, 0.04, 0.2], "900 K": [-0.42, -0.24, -0.05, 0.15]}, "conductivity_mass_in_electron_masses": {"300 K": [0.39, 0.4, 0.45, 0.65], "600 K": [0.52, 0.52, 0.56, 0.71], "900 K": [0.67, 0.67, 0.68, 0.78]}, "seebeck_mass_in_electron_masses": {"300 K": [0.72, 0.76, 1.1, 3.1], "600 K": [1.5, 1.6, 1.9, 3.3], "900 K": [2.5, 2.6, 2.7, 3.4]}, "highest_power_factor_over_relaxation_time_1e10_W_per_m_K2_s": {"300 K": 33, "600 K": 99, "900 K": 160}, "doping_at_that_power_factor_per_cm3": {"300 K": 1e+21, "600 K": 1e+21, "900 K": 1e+21}, "seebeck_coefficient_at_that_power_factor_microvolt_per_K": {"300 K": 88, "600 K": 158, "900 K": 208}, "with_a_coefficient_of_at_least_100_microvolt_per_K": {"highest_power_factor_over_relaxation_time_1e10_W_per_m_K2_s": {"300 K": 20}, "doping_at_that_power_factor_per_cm3": {"300 K": 4e+20}, "seebeck_coefficient_at_that_power_factor_microvolt_per_K": {"300 K": 100}}, "gap_of_these_bands_eV": 1.43}, "ground_state": {"method": "r²SCAN", "program": "dft", "energy_above_hull_meV_per_atom": 76, "magnetic_order": "none"}, "notes_on_the_results": {"notes": ["The bands are r²SCAN's, corrected by a fit to HSE06's own levels at 66 k-points. Near the edges the fit misses a point that is left out of it by about 6 meV, on average.", "The bands have a gap of 1.43 eV, against a gap of 0.63 eV in r²SCAN with spin–orbit coupling.", "Within 0.3 eV of their top, the valence bands have maxima at Γ (one valley), at Γ (one valley, 0.06 eV lower), at M (one valley, 0.13 eV lower), at Γ (one valley, 0.15 eV lower) and further off at other points. Valleys with a barrier of under 15 meV between them count as one.", "The undoped values hang on the gap, and the coefficient above all on the assumption that electrons and holes have the same relaxation time. At 900 K they hold only for a perfect crystal, since a real one's defects can outnumber so few carriers. At 300 and 600 K the gap is too wide for the sums to give them.", "The highest power factor is sought among the dopings of 10¹⁷ to 10²¹ per cm³ that give the coefficient the carriers' own sign, and leave the Fermi level within 0.5 eV of the gap. At 300, 600 and 900 K it is still rising at one of those limits. At 300 K its coefficient is under 100 μV/K in size, so the carriers' own conduction of heat would leave a poor thermoelectric.", "The remaining notes are on the crystal's structure and ground state.", "The crystal lies 76 meV per atom above another structure of this formula, one from our own calculations in space group P3_121.", "At its size, the gap in r²SCAN is typically 20 to 40% too narrow, by our tests, and can be under half the real one."]}, "run_times": {"this_property": ["r²SCAN+SOC single point with band energies, 4 runs (5 atoms, 250 k-points): from 13 s (bands at 21 k-points) to 28 s (bands at 70 k-points) on 4 vCPUs (Intel Xeon), summing to 74 s.", "r²SCAN+SOC single point with band energies, 2 runs (5 atoms, 250 k-points): 5 s (bands at 86 k-points) and 7 s (bands at 115 k-points) on 16 vCPUs (AMD EPYC).", "Gaussian-process model of a hybrid's correction to the bands, 3 runs: 1 s each on 4 vCPUs (AMD EPYC), summing to 3 s.", "HSE06+SOC single point with band energies, 2 runs (5 atoms, 5×5×5 k-mesh, light settings): 15 s (bands at 28 k-points) and 18 s (bands at 20 k-points) on 16 vCPUs.", "BoltzTraP2, band interpolation and Boltzmann transport (5 atoms, 6 bands, 268 irreducible k-points): 23 s on 4 vCPUs (AMD EPYC).", "BoltzTraP2, band interpolation and search for valleys (5 atoms, 6 bands, 268 irreducible k-points): 23 s on 4 vCPUs (AMD EPYC).", "Together these used 20 vCPU-minutes."]}}